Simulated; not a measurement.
{"formula": "Sr8Ru3N8", "space_group": "C2/m", "property": "electric field gradients and quadrupole couplings", "method": {"name": "r²SCAN", "program": "dft", "known_error": "In our tests on 74 crystals, none a known magnet or with a U, 83 quadrupole couplings lay typically 10% from the measured ones, but small ones can be far off, and in four salts with nearly degenerate d orbitals Fe's Mössbauer splittings were mostly 1.6 to 3 times too large."}, "notes": ["The gradients are for atoms at rest. Vzz is the tensor's principal value of largest size. A coupling is the size of eQVzz/h, for the isotope's tabulated quadrupole moment Q (Stone, IAEA, INDC(NDS)-0833, 2021). A site's number counts its element's sites in the structure's order.", "The gradients are those of the magnetic state, whose order, uneven filling of the orbitals or slight distortion can give a site a gradient or an asymmetry that the structure's symmetry forbids. Where it makes a site's atoms differ, the largest is given. An NQR line leaves out the hyperfine field of that order, which would split it.", "The remaining notes are on the crystal's structure and ground state.", "r²SCAN can give a metal moments that are too large, or that the real one lacks, and can choose the wrong order."], "caution": "The crystal's structure or ground state is in some doubt; see the notes after the results.", "values": {"sites": {"Sr1": {"Vzz_1e21_V_per_m2": -8.25, "asymmetry": 0.6, "isotope": "87Sr", "quadrupole_coupling_size_MHz": 60.9, "highest_NQR_line_MHz": 9.84}, "Sr2": {"Vzz_1e21_V_per_m2": 7.66, "asymmetry": 0.14, "isotope": "87Sr", "quadrupole_coupling_size_MHz": 56.5, "highest_NQR_line_MHz": 9.4}, "Sr3": {"Vzz_1e21_V_per_m2": 8.47, "asymmetry": 0.24, "isotope": "87Sr", "quadrupole_coupling_size_MHz": 62.5, "highest_NQR_line_MHz": 10.4}, "Sr4": {"Vzz_1e21_V_per_m2": 4.56, "asymmetry": 0.38, "isotope": "87Sr", "quadrupole_coupling_size_MHz": 33.6, "highest_NQR_line_MHz": 5.54}, "Ru1": {"Vzz_1e21_V_per_m2": -18.2, "asymmetry": 0.18, "isotope": "101Ru", "quadrupole_coupling_size_MHz": 203, "highest_NQR_line_MHz": 60.4}, "Ru2": {"Vzz_1e21_V_per_m2": 5.69, "asymmetry": 0.2, "isotope": "101Ru", "quadrupole_coupling_size_MHz": 63.3, "highest_NQR_line_MHz": 18.9}, "N1": {"Vzz_1e21_V_per_m2": -5.95, "asymmetry": 0.04, "Vzz_axis": "towards a neighbouring Ru", "isotope": "14N", "quadrupole_coupling_size_MHz": 2.94, "highest_NQR_line_MHz": 2.24}, "N2": {"Vzz_1e21_V_per_m2": -0.33, "asymmetry": 0.71, "Vzz_axis": "at 55° to its shortest bond (to Ru)", "isotope": "14N", "quadrupole_coupling_size_MHz": 0.165, "highest_NQR_line_MHz": 0.153}, "N3": {"Vzz_1e21_V_per_m2": 0.89, "asymmetry": 0.09, "Vzz_axis": "along a", "isotope": "14N", "quadrupole_coupling_size_MHz": 0.442, "highest_NQR_line_MHz": 0.341}, "N4": {"Vzz_1e21_V_per_m2": -1.9, "asymmetry": 0.43, "Vzz_axis": "along b", "isotope": "14N", "quadrupole_coupling_size_MHz": 0.941, "highest_NQR_line_MHz": 0.807}}}, "structure": {"cell": {"a": 18.983, "b": 5.312, "c": 7.593, "beta": 105.96}, "sites": [["Sr", "4i", 0.1007, 0, 0.4587], ["Sr", "4i", 0.1669, 0, 0.9699], ["Sr", "4i", 0.3012, 0, 0.6981], ["Sr", "4i", 0.475, 0, 0.2446], ["Ru", "2a", 0, 0, 0], ["Ru", "4i", 0.3135, 0, 0.293], ["N", "4i", 0.0256, 0, 0.7869], ["N", "4i", 0.2216, 0, 0.3337], ["N", "4i", 0.3257, 0, 0.0615], ["N", "4i", 0.4, 0, 0.4977]], "relaxed_in": "r²SCAN", "starting_structure": "a calculated one from the Alexandria database"}, "ground_state": {"method": "r²SCAN", "program": "dft", "energy_above_hull_meV_per_atom": 10, "magnetic_order": "antiferromagnetic", "kind_of_order_is_decided_in_this_method": false}, "notes_on_the_results": {"notes": ["By Löwdin's projections, N1's p orbital along the axis of Vzz holds 1.50 electrons, and the two across it 1.29 each on average; N3's p orbital along the axis of Vzz holds 1.36 electrons, and the two across it 1.36 each on average; N4's p orbital along the axis of Vzz holds 1.45 electrons, and the two across it 1.35 each on average. These counts move charge from anions to cations, so they compare only between sites with like neighbours, and to about 0.03 electron. In our tests such counts followed large changes of a gradient, but not always those of about 10%.", "At Sr1, Sr2, Sr3, Sr4, Ru1 and Ru2, a coarser mesh of k-points may change the gradient by up to a quarter, or by 0.04 × 10²¹ V/m² where it is small.", "The remaining notes are on the crystal's structure and ground state.", "The magnetic order is undecided, since the lowest states are too close to rank with confidence.", "The ground state leaves out spin–orbit coupling, which is strong on Ru, and can change or remove the moments, and with them the order and any gap."]}, "run_times": {"this_property": ["r²SCAN single point with electric field gradients, 2 runs (38 atoms, spin-polarised): 97 s (80 k-points) and 4.3 min (160 k-points) on 16 vCPUs (AMD EPYC).", "r²SCAN single point (38 atoms, 120 k-points, spin-polarised): 3.6 min on 16 vCPUs (AMD EPYC).", "Together these used 2.6 vCPU-hours."]}}